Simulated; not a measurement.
{"material": "amorphous Nb₂Si₂O₉ on Ge", "family": "amorphous insulators on silicon, germanium and other cubic channels", "design": {"channel": "Ge", "host": "Nb", "guest": "Si", "share": 0.5, "nitrogen": 0}, "what": "one cell of amorphous Nb₂Si₂O₉", "formula": "Nb16O72Si16", "method": "Quenched from the melt with the learned potential PET-MAD, which also gave the vibrations, and relaxed with its cell in r²SCAN (our DFT code). The gap with vibrations is from one snapshot, so its difference from the gap at rest is noisy. A gap is at Γ. It passes over one filled level for every 20 anions, and up to as many empty ones that are spread over fewer than ten atoms. The number of empty levels that are passed over is 2 in r²SCAN, 2 in HSE06, and in dielectric-dependent PBE0 4 at rest and 4 in the snapshot. So those four gaps may not all end on the same level. With 2 empty levels passed over in each, and the same filled ones, the gaps would be 3.93, 5.01, 6.66 and 6.36 eV. Our DFT code is version 0.2.0, and VASP is version 6.6.1, in our patched build r10. PET-MAD gives forces in two ways, as the gradient of its energy and by a quicker direct prediction, which needn't agree with it. This cell was quenched with the gradient, and the glasses in the method's own check against measurements with the direct forces. The optical permittivity is from r²SCAN in VASP.", "check_against_measurements": {"summary": "This method failed its check, against internal photoemission from one group on 12 channels and photoemission from seven groups on silicon. Between channels, a change in the insulator's conduction edge over the channel's valence edge was 0.68 eV off (root mean square), where 0.5 was allowed and predicting no change gives 0.70. A change of insulator was 0.69 eV off for electrons, against 0.64, and 0.87 for holes, against 0.92. Without silica, both were about twice as far off as predicting no change. Against internal photoemission, the conduction edges of insulators other than silica lay 0.5 eV too low on silicon, on average, and 0.5 eV too high on germanium. Barriers for holes were 0.7 eV too high on average, and Al₂O₃'s and HfO₂'s on silicon 0.9 to 2.3 eV too high. Nine of the alloy channels weren't compared, SiGe among them. The channel's gap, which the barrier for electrons subtracts, is unchecked, as are the density, the permittivity and the bonds.", "properties": {}}, "caveats": ["By our own rule, a cell is partly crystallised if its cations' strongest Bragg peak is over half a perfect crystal's. Glassy ones have 0.15 to 0.4 of it, and some lie between.", "The hybrid's gaps of these glasses can miss those of real films by about 2 eV either way. Silica's is 9.9 eV against a measured 8.9 (Afanas'ev and Stesmans, 2000)."], "quench_ps": 13.8, "partly_crystallised": false, "density_g_cm3": 3.02, "optical_permittivity_zz": 2.913, "gap_ev": {"r2scan": 3.928, "hse06": 5.011, "dielectric_dependent_pbe0": 6.803, "dielectric_dependent_pbe0_with_vibrations": 6.637}, "cations": {"Nb": {"anions_around": 5.062, "median_bond_angstrom": 1.922}, "Si": {"anions_around": 4.0, "median_bond_angstrom": 1.618}}, "largest_force_left_ev_angstrom": 0.058, "structure_from_learned_potential": {"lattice_angstrom": [[12.089, 0.0, 0.0], [0.0, 12.089, 0.0], [0.0, 0.0, 12.089]], "sites_fractional": [["O", 0.2821, 0.1126, 0.3006], ["O", 0.7975, 0.1266, 0.5402], ["Si", 0.205, 0.6014, 0.1615], ["O", 0.7578, 0.9119, 0.2815], ["Nb", 0.6213, 0.8515, 0.3322], ["O", 0.1374, 0.7193, 0.1459], ["O", 0.7178, 0.4627, 0.9557], ["O", 0.6647, 0.8811, 0.8793], ["O", 0.4956, 0.5999, 0.343], ["O", 0.5914, 0.7081, 0.7707], ["O", 0.4522, 0.8441, 0.8727], ["O", 0.086, 0.3325, 0.0072], ["Si", 0.624, 0.2153, 0.9209], ["O", 0.749, 0.3029, 0.1858], ["O", 0.5072, 0.9421, 0.2696], ["Si", 0.3958, 0.8108, 0.9888], ["Nb", 0.1097, 0.8077, 0.5029], ["O", 0.7665, 0.1328, 0.3269], ["Si", 0.5044, 0.6547, 0.4654], ["O", 0.6171, 0.2166, 0.4559], ["Si", 0.9739, 0.357, 0.353], ["O", 0.3689, 0.9498, 0.5654], ["Nb", 0.9415, 0.9884, 0.0867], ["Nb", 0.8664, 0.796, 0.3148], ["O", 0.6001, 0.2892, 0.0309], ["Si", 0.6858, 0.966, 0.9789], ["O", 0.9317, 0.4342, 0.8742], ["O", 0.7755, 0.7476, 0.6203], ["O", 0.9661, 0.8122, 0.4312], ["O", 0.0473, 0.6487, 0.9128], ["O", 0.272, 0.3484, 0.2414], ["O", 0.1947, 0.5459, 0.0403], ["O", 0.0363, 0.8799, 0.9942], ["Nb", 0.1521, 0.1989, 0.9849], ["O", 0.6623, 0.0905, 0.9428], ["O", 0.5359, 0.7865, 0.4518], ["Si", 0.2065, 0.4278, 0.3253], ["Nb", 0.3538, 0.2089, 0.2176], ["O", 0.5599, 0.9067, 0.6901], ["O", 0.3592, 0.378, 0.7543], ["O", 0.1678, 0.1751, 0.8306], ["Nb", 0.5035, 0.0043, 0.5797], ["Nb", 0.6876, 0.6456, 0.6625], ["O", 0.745, 0.7361, 0.3799], ["Nb", 0.7891, 0.4092, 0.8217], ["O", 0.2416, 0.1135, 0.6327], ["O", 0.5153, 0.1355, 0.6555], ["Nb", 0.1195, 0.7555, 0.9951], ["O", 0.846, 0.317, 0.6902], ["O", 0.1644, 0.4592, 0.8327], ["O", 0.1498, 0.5301, 0.258], ["O", 0.1676, 0.3203, 0.6673], ["Si", 0.4843, 0.2379, 0.4467], ["Si", 0.2357, 0.4219, 0.7241], ["O", 0.6085, 0.3828, 0.7196], ["O", 0.862, 0.116, 0.135], ["O", 0.5905, 0.7461, 0.2205], ["O", 0.6051, 0.946, 0.0829], ["O", 0.4527, 0.3194, 0.5469], ["Si", 0.899, 0.5442, 0.1937], ["O", 0.3867, 0.6414, 0.5271], ["O", 0.7714, 0.5208, 0.1629], ["O", 0.2789, 0.2052, 0.0657], ["Si", 0.4896, 0.9817, 0.1418], ["Nb", 0.2501, 0.0681, 0.4745], ["O", 0.1032, 0.3625, 0.3777], ["O", 0.9194, 0.3294, 0.4741], ["O", 0.9584, 0.908, 0.2096], ["O", 0.5143, 0.2233, 0.8466], ["O", 0.0642, 0.0897, 0.0448], ["Si", 0.5658, 0.8356, 0.8028], ["O", 0.0933, 0.8351, 0.6403], ["Nb", 0.905, 0.2287, 0.5893], ["Nb", 0.49, 0.2986, 0.7063], ["O", 0.9758, 0.5159, 0.0875], ["Nb", 0.4869, 0.6309, 0.1869], ["O", 0.9269, 0.4716, 0.3037], ["Nb", 0.6736, 0.4134, 0.0965], ["O", 0.4611, 0.1117, 0.1451], ["O", 0.3929, 0.9136, 0.0764], ["O", 0.2667, 0.7841, 0.9557], ["Si", 0.2713, 0.5751, 0.5188], ["O", 0.9415, 0.2551, 0.2739], ["O", 0.4581, 0.7072, 0.0463], ["Si", 0.1543, 0.1899, 0.696], ["O", 0.3304, 0.6252, 0.1997], ["O", 0.7764, 0.5355, 0.7314], ["O", 0.2409, 0.5234, 0.638], ["O", 0.1287, 0.1412, 0.454], ["O", 0.8142, 0.942, 0.0107], ["O", 0.1767, 0.665, 0.4855], ["O", 0.6321, 0.9995, 0.4587], ["Nb", 0.0652, 0.4882, 0.9537], ["O", 0.9098, 0.6757, 0.2242], ["O", 0.5456, 0.4957, 0.1378], ["Si", 0.826, 0.2029, 0.2294], ["O", 0.4175, 0.1211, 0.4644], ["O", 0.7349, 0.2674, 0.865], ["O", 0.0246, 0.1623, 0.6632], ["O", 0.4595, 0.2723, 0.3192], ["O", 0.1931, 0.923, 0.4391], ["O", 0.5985, 0.5972, 0.5409], ["Si", 0.7026, 0.1159, 0.4421], ["O", 0.2791, 0.479, 0.4254]]}, "structure_after_r2scan": {"lattice_angstrom": [[11.738, 0.154, 0.135], [0.154, 12.072, -0.235], [0.135, -0.235, 11.991]], "sites_fractional": [["O", 0.265, 0.1613, 0.3302], ["O", 0.8308, 0.1038, 0.5129], ["Si", 0.1911, 0.6213, 0.1764], ["O", 0.7523, 0.9026, 0.2583], ["Nb", 0.6195, 0.846, 0.325], ["O", 0.1255, 0.7416, 0.1606], ["O", 0.7241, 0.4409, 0.9556], ["O", 0.6622, 0.8665, 0.8731], ["O", 0.4941, 0.5936, 0.3398], ["O", 0.5863, 0.6993, 0.7543], ["O", 0.4438, 0.839, 0.8696], ["O", 0.0842, 0.3291, 0.0142], ["Si", 0.6166, 0.2044, 0.9214], ["O", 0.7516, 0.3071, 0.1832], ["O", 0.4903, 0.9286, 0.272], ["Si", 0.3889, 0.804, 0.9873], ["Nb", 0.1219, 0.8374, 0.4949], ["O", 0.7597, 0.1248, 0.3075], ["Si", 0.514, 0.6496, 0.463], ["O", 0.6341, 0.2119, 0.4675], ["Si", 0.9713, 0.3537, 0.352], ["O", 0.3555, 0.9632, 0.5537], ["Nb", 0.9446, 0.9863, 0.076], ["Nb", 0.8743, 0.8033, 0.3075], ["O", 0.5919, 0.2743, 0.0374], ["Si", 0.6786, 0.9551, 0.9751], ["O", 0.935, 0.415, 0.8638], ["O", 0.7978, 0.7304, 0.6306], ["O", 0.9818, 0.8265, 0.4203], ["O", 0.0207, 0.6385, 0.9193], ["O", 0.2931, 0.3792, 0.2449], ["O", 0.1706, 0.568, 0.0532], ["O", 0.034, 0.8679, 0.9874], ["Nb", 0.1617, 0.1998, 0.9909], ["O", 0.6435, 0.075, 0.934], ["O", 0.5347, 0.7829, 0.4501], ["Si", 0.2057, 0.4459, 0.3311], ["Nb", 0.3569, 0.2276, 0.2299], ["O", 0.5481, 0.9011, 0.6851], ["O", 0.3666, 0.3943, 0.7565], ["O", 0.2037, 0.1899, 0.8368], ["Nb", 0.5051, 0.0, 0.5737], ["Nb", 0.7009, 0.6313, 0.6569], ["O", 0.757, 0.7592, 0.3943], ["Nb", 0.793, 0.3731, 0.7908], ["O", 0.255, 0.1451, 0.6226], ["O", 0.5175, 0.1286, 0.6527], ["Nb", 0.1125, 0.7368, 0.0001], ["O", 0.8592, 0.2886, 0.6763], ["O", 0.1703, 0.4676, 0.852], ["O", 0.1408, 0.5504, 0.2753], ["O", 0.1679, 0.337, 0.6766], ["Si", 0.4988, 0.2353, 0.449], ["Si", 0.2364, 0.4384, 0.7358], ["O", 0.6192, 0.3702, 0.7208], ["O", 0.864, 0.1226, 0.1139], ["O", 0.5978, 0.7328, 0.2196], ["O", 0.5947, 0.9381, 0.0815], ["O", 0.454, 0.3155, 0.5509], ["Si", 0.8755, 0.5373, 0.2027], ["O", 0.402, 0.6338, 0.5415], ["O", 0.7424, 0.5259, 0.1788], ["O", 0.2832, 0.2161, 0.0821], ["Si", 0.4757, 0.973, 0.1465], ["Nb", 0.2564, 0.0804, 0.4747], ["O", 0.1069, 0.362, 0.3606], ["O", 0.9311, 0.3242, 0.4782], ["O", 0.9603, 0.9207, 0.2065], ["O", 0.5043, 0.2221, 0.8468], ["O", 0.0745, 0.0825, 0.0331], ["Si", 0.56, 0.8268, 0.7952], ["O", 0.0959, 0.8988, 0.6236], ["Nb", 0.953, 0.1952, 0.56], ["Nb", 0.4903, 0.2974, 0.7099], ["O", 0.9495, 0.499, 0.0914], ["Nb", 0.482, 0.6257, 0.1832], ["O", 0.9119, 0.4662, 0.3098], ["Nb", 0.6686, 0.4079, 0.0891], ["O", 0.4475, 0.1038, 0.1651], ["O", 0.3766, 0.9109, 0.0758], ["O", 0.2614, 0.7652, 0.9529], ["Si", 0.274, 0.5895, 0.537], ["O", 0.9419, 0.247, 0.2738], ["O", 0.4602, 0.7064, 0.0453], ["Si", 0.1643, 0.2079, 0.7092], ["O", 0.3225, 0.6422, 0.2062], ["O", 0.7805, 0.5148, 0.7256], ["O", 0.2367, 0.5433, 0.6565], ["O", 0.0875, 0.1389, 0.4841], ["O", 0.8103, 0.9367, 0.0079], ["O", 0.1915, 0.6942, 0.5071], ["O", 0.6396, 0.9962, 0.4549], ["Nb", 0.0412, 0.482, 0.9555], ["O", 0.9028, 0.6692, 0.2264], ["O", 0.5238, 0.489, 0.1196], ["Si", 0.8254, 0.202, 0.2192], ["O", 0.4303, 0.1171, 0.4551], ["O", 0.731, 0.2464, 0.8591], ["O", 0.0364, 0.1656, 0.6943], ["O", 0.4774, 0.2771, 0.3241], ["O", 0.2003, 0.9479, 0.4122], ["O", 0.6217, 0.5929, 0.523], ["Si", 0.7184, 0.1074, 0.4341], ["O", 0.2658, 0.4905, 0.4429]]}, "run_times": ["r²SCAN and HSE06 on the channel's crystal in our DFT code (8 atoms): 44 s on 16 vCPUs (Intel Xeon).", "melt and quench of the insulator on the channel with PET-MAD, 10 runs (234 atoms): 510 to 1,268 s each on 16 vCPUs (AMD EPYC, Intel Xeon).", "r²SCAN relaxation of the stack in our DFT code, 10 runs (234 atoms): 346 to 1,072 s each on 16 vCPUs (AMD EPYC, Intel Xeon).", "melt, quench and vibrations of the glass with PET-MAD, on its energy's gradient, 6 runs (104 atoms): 1,958 to 2,135 s each on 4 vCPUs (Intel Xeon).", "r²SCAN relaxation of the glass in our DFT code, 6 runs (104 atoms): 126 to 1,464 s each on 16 vCPUs (AMD EPYC, Intel Xeon).", "levels of the glass in our DFT code, once with HSE06 and twice with dielectric-dependent PBE0, 6 runs (104 atoms): 241 to 674 s each on 16 vCPUs (AMD EPYC, Intel Xeon)."]}